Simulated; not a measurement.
{"formula": "RbThTe2Br", "space_group": "P2_1/m", "property": "relaxed structure and formation energy", "method": {"name": "r²SCAN+rVV10", "program": "our DFT code"}, "notes": ["The values with spin–orbit coupling rest on a further run, with no atom moved. All the others leave it out. In our tests on ThN and ThTe, the coupling raised the formation energy by 0.01 eV per atom in our DFT code, but by 0.06 and 0.03 in VASP.", "The hull is built from a list of measured and predicted phases of these elements, in the same method. Most of those were relaxed by a learned potential and then loosely by DFT, which in a few left the potential's cell as it was.", "In our tests the cohesive energies of Th to Cm missed by up to 1 eV per atom.", "A label such as Te1 counts that element's sites, in the structure's order.", "The formation energy is relative to bcc Rb, fcc Th, trigonal Te and solid Br₂.", "Our list of phases has no other structure of this formula, so none was compared.", "Thorium has no stable isotope, so this crystal is radioactive.", "The gap in r²SCAN+rVV10 is typically 20 to 30% too narrow, by our tests."], "caution": "Some of these results are doubtful; see the notes after them.", "structure": {"cell": {"a": 9.666, "b": 4.558, "c": 9.737, "beta": 105.25}, "sites": [["Rb", "2e", 0.2278, 0.25, 0.3077], ["Th", "2e", 0.339, 0.25, 0.815], ["Te", "2e", 0.6275, 0.25, 0.385], ["Te", "2e", 0.6762, 0.25, 0.9599], ["Br", "2e", 0.0364, 0.25, 0.7167]], "relaxed_in": "r²SCAN+rVV10", "before_relaxation": {"source": "a calculated one from the Alexandria database", "space_group": "P2_1/m", "cell": {"a": 9.849, "b": 4.592, "c": 10.07, "beta": 104.67}, "sites": [["Rb", "2e", 0.2397, 0.25, 0.3184], ["Th", "2e", 0.3342, 0.25, 0.8263], ["Te", "2e", 0.6396, 0.25, 0.3715], ["Te", "2e", 0.6657, 0.25, 0.9531], ["Br", "2e", 0.0361, 0.25, 0.7583]]}}, "values": {"formation_energy_eV_per_atom": -1.602, "energy_above_hull_meV_per_atom": 47, "cohesive_energy_eV_per_atom": 4.34, "band_gap_eV": 1.87, "gap_is_direct": false, "least_direct_gap_eV": 2.1, "density_g_per_cm3": 5.24, "volume_Å3_per_atom": 41.39, "magnetic_order": "none", "formation_energy_with_spin_orbit_eV_per_atom": -1.599, "band_gap_with_spin_orbit_eV": 1.8, "least_direct_gap_with_spin_orbit_eV": 1.88, "dimensions_of_bonding": 3, "is_polar": false, "nearest_neighbours_Å": {"Th–Br": 2.83, "Th–Te": 3.07, "Rb–Br": 3.38}, "neighbours": {"Rb": "2 Br at 3.38 Å (85° apart) and 5 Te (2 at 3.73, 1 at 3.74 and 2 at 3.76 Å)", "Th": "1 Br at 2.83 Å and 5 Te (2 at 3.07 and 3 at 3.19 Å) [ThBrTe₅ octahedron, angles 86 to 96°]", "Te1": "2 Th at 3.07 Å (96° apart) and 3 Rb (2 at 3.73 and 1 at 3.74 Å)", "Te2": "3 Th at 3.19 Å and 2 Rb at 3.76 Å", "Br": "1 Th at 2.83 Å and 2 Rb at 3.38 Å"}, "lowest_mixture_of_other_formulas": [{"formula": "ThTe2", "space_group": "Pnma", "share_of_atoms": 0.6, "formation_energy_eV_per_atom": -1.425, "structure_is_by_analogy": true}, {"formula": "RbBr", "space_group": "Pm-3m", "share_of_atoms": 0.4, "formation_energy_eV_per_atom": -1.985, "structure_is_from": "the Materials Project"}], "energy_above_that_mixture_meV_per_atom": 47}, "notes_on_the_results": {"notes": ["DFT reaches this structure both by itself and after a learned potential has taken the relaxation's first steps. No distortion of lower symmetry was looked for, except any that an order of spins or orbitals brings, so the crystal may be unstable against one.", "The crystal's relaxation moved far from the starting structure.", "Through its 5 Te and 1 Br, Th shares edges with 4 Th. That count leaves out Rb.", "The RbBr in the mixture lies 3 meV per atom below its usual form, which is in space group Fm-3m (COD 9009737).", "No moments survive from a start with parallel spins.", "The band gap is indirect, from the zone-boundary point k = (0.5, 0, −0.5) to Γ. The least direct gap lies at Γ. Here k is in the reciprocal axes of the conventional cell."], "on_the_method": {"known_error": "On compounds with a large volume per atom in our tests, it missed measured formation enthalpies by 0.06 eV per atom and volumes by 1.7% on average. Its competing phases and elements may have used any of our builds. Put on one zero, their energies agreed within 0.13 meV per atom in nine of ten, but about one magnetic run in fifty ended in another state."}}, "run_times": {"relaxation_and_ground_state": ["The learned potential PET-MAD, first guess at the structure, which DFT may not use (10 atoms): 12 s on 4 vCPUs (Intel Xeon).", "Our DFT code, r²SCAN+rVV10 single point, 3 runs (10 atoms): from 13 s (16 k-points) to 30 s (30 k-points, spin-polarised) on 4 vCPUs (Intel Xeon), summing to 72 s.", "Our DFT code, r²SCAN+rVV10 relaxation, 2 runs (10 atoms): 15 s (100 k-points, 2 steps) and 23 s (30 k-points, 9 steps) on 16 vCPUs (Intel Xeon).", "Our DFT code, r²SCAN+rVV10 relaxation (10 atoms, 16 k-points, 9 steps): 33 s on 4 vCPUs (Intel Xeon).", "Our DFT code, r²SCAN+rVV10 single point with band energies, 2 runs (10 atoms, 30 k-points): 10 s (bands at 30 k-points) and 13 s (bands at 69 k-points) on 16 vCPUs (Intel Xeon).", "Our DFT code, r²SCAN+rVV10+SOC single point with band energies (10 atoms, 16 k-points, bands at 12 k-points): 18 s on 16 vCPUs (Intel Xeon).", "Together these used 29 vCPU-minutes."]}}